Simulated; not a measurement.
{"formula": "Mg2Pd3Cu", "space_group": "P-3m1", "property": "surface energy and work function", "of": {"face": "(1 1 -2 0)", "termination": "Mg2Pd3Cu, with Mg2Pd3Cu at 2.18 Å beneath it as cut"}, "method": {"name": "r²SCAN on a slab", "program": "dft", "known_error": "In our r²SCAN tests, work functions were 0.2 eV too low on average and up to 0.7 (37 faces of 16 crystals), and five elements' mean surface energies within 21% of measurement; compounds' are untested."}, "notes": ["The surface stress is rough: in our test on one face of a metal, it went from 0.8 to 1.9 N/m with the mesh and the thickness.", "The slab is bare and stoichiometric. A learned potential (PET-OMat) chose its cut and starting positions, from which r²SCAN relaxed it. A reconstruction may have been missed, and no other thickness was tried."], "values": {"surface_energy_J_per_m2": 1.34, "work_function_eV": 4.22, "tensile_surface_stress_averaged_over_directions_N_per_m": 1.6, "outer_atoms_move_out_from_slab_middle_A": {"Pd": -0.12, "Cu": -0.08, "Mg": 0.15}}, "structure": {"cell": {"a": 4.359, "c": 5.333}, "sites": [["Mg", "2d", "1/3", "2/3", 0.1768], ["Pd", "1a", 0, 0, 0], ["Pd", "2d", "1/3", "2/3", 0.6664], ["Cu", "1b", 0, 0, 0.5]], "relaxed_in": "r²SCAN", "starting_structure": "a calculated one from the Alexandria database", "slab": {"atoms": 30, "thickness_A": 10.9, "surface_cell": {"a": 5.33, "b": 7.55, "gamma": 90.0}}}, "ground_state": {"method": "r²SCAN", "program": "dft", "energy_above_hull_meV_per_atom": 0, "magnetic_order": "none"}, "notes_on_the_results": {"notes": ["The cut breaks 19.9 Mg–Pd (2.65 to 2.69 Å), 14.9 Pd–Pd (3.08 Å), 9.9 Mg–Cu (3.05 Å), 9.9 Pd–Cu (2.67 Å) and 5.0 Mg–Mg (3.14 Å) bonds per nm², for the two new faces together."]}, "run_times": {"this_property": ["The learned potential PET-OMat, first guess at the structure, which DFT may not use (6 atoms): 7 s on 4 vCPUs (AMD EPYC).", "The learned potential PET-OMat, screening and relaxations of candidate slabs, 4 runs (at most 112 atoms): from 22 s (1 face) to 3.1 min (14 faces) on 16 vCPUs (AMD EPYC), summing to 4.4 min.", "r²SCAN relaxation in a fixed cell, 5 runs (cell with vacuum): from 26 s (18 atoms, 81 k-points, 5 steps) to 86 s (48 atoms, 35 k-points, 4 steps) on 16 vCPUs (Intel Xeon), summing to 4.1 min.", "r²SCAN single point, 7 runs: from 21 s (18 atoms, 169 k-points, cell with vacuum) to 3.1 min (48 atoms, 77 k-points, cell with vacuum) on 16 vCPUs (Intel Xeon), summing to 11 min.", "r²SCAN single point, 3 runs (6 atoms): from 33 s (13×13×13 k-mesh) to 3.0 min (2,640 k-points) on 4 vCPUs (Intel Xeon), summing to 6.3 min.", "Together these used 5.5 vCPU-hours.", "These runs were for 5 cuts of its faces together."]}}